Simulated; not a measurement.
{"formula": "Co21Ge2B6", "space_group": "Fm-3m", "property": "lattice thermal conductivity", "of": {"temperature_K": 300}, "method": {"name": "the phonons' Boltzmann equation with three-phonon, four-phonon and isotope scattering but none by electrons or spins, and wave-like tunnelling between branches, on forces from r²SCAN", "program": "The DFT code, phono3py 4.13 and FourPhonon 1.3, with our own scripts for the force constants", "known_error": "In our test on six metals, against the lattice's part in published calculations that have the electrons' scattering, three came within 15% and three were about 2 to 4 times too high, and four carbides and nitrides that we checked for their high values were 4 to 9 times too high."}, "notes": ["The crystal is taken as perfectly ordered, and any mixing of its elements on one kind of site, as in a solid solution, would usually lower the conductivity, and greatly if their masses differ widely.", "The conductivity is a mean over directions, for the perfect lattice as it is at 0 K, whether or not that survives to this temperature.", "The force constants were fitted to the forces in 28 randomly displaced supercells, without the long-range forces of Born charges, which need a gap.", "The forces are those of the ferromagnetic state that was calculated, at 0 K. Heat that the spins carry is left out, and so is their scattering of phonons. That scattering would lower the lattice's part, above all where the spins are disordered.", "In r²SCAN the crystal has no gap, or one of under 0.1 eV. Heat that electrons carry, which is most of a good metal's, is left out, and so is their scattering of phonons. In our test, InAs, InSb and black phosphorus, whose calculated gaps are under 0.1 eV, came within 13% of their measured conductivities. Cu, TiC and θ-TaN came within 15% of the lattice's part in published calculations that have that scattering, but W was 4 times as high. Al was about 2 to 3.5 times as high as published even without it. TiN, HfN, TaC and NbC, which were checked for their high values, were 4 to 9 times as high as published lattice parts.", "The strongest bonds set the cubic forces' share, which says little of a loosely held atom.", "The carriers' medians are weighted by the heat that each mode carries, and that of the free path needn't be the product of the other two. These medians follow whichever modes still carry the heat, so more scattering can raise them.", "Branches are counted from the lowest at each wavevector.", "The phonons' mesh has 125 wavevectors, and a listed mode's share of the heat is that of all its equivalent wavevectors together. The modes nearest Γ also stand for the longer waves that the mesh misses, so their shares, and those of the lowest frequencies, depend on the mesh.", "Tunnelling between branches is in the conductivity, and is left out of the shares of the heat and of the medians.", "The grains' walls are taken to scatter every phonon.", "An element's sites are numbered in the order in which the structure lists them.", "The heat capacity and the diffusivity too are the vibrations' alone.", "The supercells' electrons are smeared by 0.2 eV, which weakens any anomaly that comes from the Fermi surface.", "Wavevectors q are in the reciprocal axes of the conventional cell.", "The remaining notes are on the crystal's structure and ground state.", "r²SCAN puts the magnetic metals Cr, Fe and Co too low in energy beside many of their compounds, so one that has been made can seem unstable, most of all where that element is among its competing phases.", "r²SCAN can give a metal moments that are too large, or that the real one lacks, and can choose the wrong order."], "values": {"conductivity_W_per_m_K": 5.7, "isotopically_pure_conductivity_W_per_m_K": 5.7, "conductivity_in_100_nm_grains_W_per_m_K": 3.9, "frequency_below_which_heat_is_carried_in_100_nm_grains_cm-1": {"50%": 76, "90%": 212}, "percent_of_heat_by_the_lowest_three_branches_in_100_nm_grains": 59, "lattice_thermal_diffusivity_mm2_per_s": 1.6, "isochoric_heat_capacity_MJ_per_m3_K": 3.64, "heat_carriers": {"median_free_path_nm": 50, "median_speed_km_per_s": 2.9, "median_lifetime_ps": 12, "percent_of_heat_capacity_that_carries_half_the_heat": 0.45}, "frequency_below_which_heat_is_carried_cm-1": {"50%": 70, "90%": 193}, "percent_of_heat_by_frequency_cm-1": {"0 to 50": 28, "50 to 75": 29, "75 to 100": 17, "100 to 125": 8, "125 to 150": 4, "150 to 175": 3, "175 to 200": 2, "200 to 225": 5, "over 225": 5}, "percent_of_heat_by_branch": {"1": 21, "2": 24, "3": 26, "4": 0, "5": 1, "6": 2, "7 to 87": 27}, "modes_that_carry_the_most_heat": [{"branch": 3, "at": "q = (1/5, 1/5, 1/5)", "equivalent_wavevectors": 8, "frequency_cm-1": 72, "speed_km_per_s": 5.8, "lifetime_ps": 13, "percent_of_heat": 14.2}, {"branch": 3, "at": "q = (2/5, 0, 0)", "equivalent_wavevectors": 6, "frequency_cm-1": 77, "speed_km_per_s": 5.5, "lifetime_ps": 15, "percent_of_heat": 10.4}, {"branch": 1, "at": "q = (1/5, 1/5, 1/5)", "equivalent_wavevectors": 8, "frequency_cm-1": 34, "speed_km_per_s": 3.0, "lifetime_ps": 30, "percent_of_heat": 8.8}, {"branch": 2, "at": "q = (1/5, 1/5, 1/5)", "equivalent_wavevectors": 8, "frequency_cm-1": 34, "speed_km_per_s": 3.0, "lifetime_ps": 30, "percent_of_heat": 8.8}, {"branch": 2, "at": "q = (2/5, 0, 0)", "equivalent_wavevectors": 6, "frequency_cm-1": 45, "speed_km_per_s": 3.3, "lifetime_ps": 21, "percent_of_heat": 5.2}, {"branch": 1, "at": "q = (2/5, 0, 0)", "equivalent_wavevectors": 6, "frequency_cm-1": 45, "speed_km_per_s": 3.3, "lifetime_ps": 21, "percent_of_heat": 5.2}, {"branch": 2, "at": "q = (3/5, 1/5, 1/5)", "equivalent_wavevectors": 24, "frequency_cm-1": 68, "speed_km_per_s": 2.6, "lifetime_ps": 7.5, "percent_of_heat": 3.4}, {"branch": 1, "at": "q = (3/5, 1/5, 1/5)", "equivalent_wavevectors": 24, "frequency_cm-1": 65, "speed_km_per_s": 2.7, "lifetime_ps": 6.5, "percent_of_heat": 3.2}], "heat_capacity_weighted_anharmonic_linewidth_percent_of_frequency": 1.1, "cubic_forces_at_classical_thermal_displacements_percent_of_harmonic": 17, "four_phonon_percent_of_heat_carrying_phonons_scattering": 6, "tunnelling_percent_of_conductivity": 7}, "structure": {"cell": {"a": 10.384}, "sites": [["Co", "4a", 0, 0, 0], ["Co", "32f", 0.3802, 0.3802, 0.3802], ["Co", "48h", 0, 0.1698, 0.1698], ["Ge", "8c", 0.25, 0.25, 0.25], ["B", "24e", 0.2788, 0, 0]], "relaxed_in": "r²SCAN", "starting_structure": "a calculated one from the Materials Project"}, "ground_state": {"method": "r²SCAN", "program": "dft", "energy_above_hull_meV_per_atom": 27, "magnetic_order": "ferromagnetic"}, "notes_on_the_results": {"notes": ["The conductivity would be 7% higher without four-phonon scattering, and unchanged in the relaxation-time approximation.", "Our own correction for the longest sound waves, which phono3py's mesh samples poorly, gives 21% of the conductivity.", "Tunnelling isn't calculated again for the mean values without four-phonon scattering, with one isotope of each element and in grains, but is held at 0.43 W/(m K).", "By the fitted force constants, the lowest optical mode at Γ is 98 cm⁻¹, with 62% of its kinetic energy on Ge and 38% on Co (38% on Co2); and the lowest mode of the waves that double the cell, at L, is 74 cm⁻¹, moving the atoms mostly across the wavevector, with 71% of its kinetic energy on Co (41% on Co2 and 30% on Co3) and 25% on Ge.", "A separate calculation of its harmonic spectrum, by frozen waves, found no imaginary mode at its own wavevectors."]}, "run_times": {"this_property": ["Drawing of randomly displaced supercells: 2 s on 4 vCPUs (AMD EPYC).", "r²SCAN single point, 30 runs (spin-polarised): from 3.1 min (87 atoms, 32 k-points) to 9.7 min (145 atoms, 16 k-points) on 16 vCPUs (AMD EPYC), summing to 3.1 h.", "r²SCAN single point, 2 runs (145 atoms, 50 k-points, spin-polarised): 10 to 13 min each on 32 vCPUs (AMD EPYC).", "phono3py and FourPhonon, phonon Boltzmann transport with three-phonon scattering and randomly sampled four-phonon processes, after a fit of force constants to given forces (29 atoms, 125 three-phonon q-points): 72 s on 16 vCPUs (AMD EPYC).", "Together these used 62 vCPU-hours."]}}